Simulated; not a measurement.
{"formula": "KAgHgCl4", "space_group": "P2_1/m", "property": "electric field gradients and quadrupole couplings", "method": {"name": "r²SCAN+rVV10", "program": "dft", "known_error": "These runs use's own PAW data, which differ from the ground state's."}, "notes": ["The gradients are for atoms at rest. Vzz is the tensor's principal value of largest size. A coupling is the size of eQVzz/h, for the isotope's tabulated quadrupole moment Q (Stone, IAEA, INDC(NDS)-0833, 2021). A site's number counts its element's sites in the structure's order.", "Spin–orbit coupling is left out, which can move the gradients at and beside Hg. In our tests it moved some heavy elements' by next to nothing, and Bi's in Bi₂Se₃ by over half.", "We haven't compared a gradient at Hg with measurement, so the known error doesn't cover it.", "The remaining notes are on the crystal's structure and ground state.", "r²SCAN+rVV10 puts Cu's and Ag's filled d levels too high, so such a compound's gap is typically 1 to 2 eV too narrow, and can close."], "structure": {"cell": {"a": 6.765, "b": 6.823, "c": 8.073, "beta": 99.45}, "sites": [["K", "2e", 0.2253, 0.25, 0.053], ["Ag", "2e", 0.3056, 0.25, 0.6408], ["Hg", "2e", 0.8008, 0.25, 0.6046], ["Cl", "2e", 0.4979, 0.25, 0.3958], ["Cl", "2e", 0.6181, 0.25, 0.8825], ["Cl", "4f", 0.0508, -0.0089, 0.7261]], "relaxed_in": "r²SCAN+rVV10", "starting_structure": "a calculated one from the Alexandria database"}, "values": {"sites": {"K": {"Vzz_1e21_V_per_m2": -0.55, "asymmetry": 0.38, "isotope": "39K", "quadrupole_coupling_size_MHz": 0.797, "highest_NQR_line_MHz": 0.408}, "Ag": {"Vzz_1e21_V_per_m2": -4.91, "asymmetry": 0.47}, "Hg": {"Vzz_1e21_V_per_m2": -24.1, "asymmetry": 0.68, "Vzz_axis": "towards a neighbouring Cl", "isotope": "201Hg", "quadrupole_coupling_size_MHz": 226, "highest_NQR_line_MHz": 121}, "Cl1": {"Vzz_1e21_V_per_m2": 15.0, "asymmetry": 0.67, "isotope": "35Cl", "quadrupole_coupling_size_MHz": 29.6, "highest_NQR_line_MHz": 15.9}, "Cl2": {"Vzz_1e21_V_per_m2": -6.24, "asymmetry": 0.61, "isotope": "35Cl", "quadrupole_coupling_size_MHz": 12.3, "highest_NQR_line_MHz": 6.54}, "Cl3": {"Vzz_1e21_V_per_m2": 9.67, "asymmetry": 0.8, "isotope": "35Cl", "quadrupole_coupling_size_MHz": 19.1, "highest_NQR_line_MHz": 10.5}}}, "ground_state": {"method": "r²SCAN+rVV10", "program": "dft", "energy_above_hull_meV_per_atom": 73, "magnetic_order": "none"}, "run_times": {"this_property": ["r²SCAN+rVV10 single point with electric field gradients (14 atoms, 120 k-points): 85 s on 4 vCPUs (Intel Xeon)."]}}